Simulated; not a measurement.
{"formula": "MgGaAlTe4", "space_group": "I-4", "property": "Raman spectrum", "method": {"name": "harmonic modes at Γ, from force constants by displacements in r²SCAN+rVV10, and Born charges and Raman tensors by perturbation theory in r²SCAN, with Placzek's formula for a powder's areas at 532 nm and 300 K, off resonance", "program": "The DFT code, with our own scripts for the modes, their symmetries and their areas", "known_error": "In our tests on 40 insulators, half of 110 measured Raman lines were met within 1.4%, and nine in ten within 7%; the line of largest area was the one that is measured strongest in 8 of 10 crystals (whose spectra we took from memory), and no efficiency was set against a measured one."}, "notes": ["Strongest means of largest area. Widths aren't calculated, and a narrow line may stand taller.", "Only a few kinds of bond are examined in naming a mode's motion, so it may also stretch others.", "The values leave out spin–orbit coupling.", "The remaining notes are on the crystal's structure and ground state.", "The gap in r²SCAN+rVV10 is typically 20 to 30% too narrow, by our tests.", "With spin–orbit coupling a gap in r²SCAN+rVV10 is usually too narrow, so it needn't be nearer the real one than the gap without."], "caution": "Some of these results are doubtful; see the notes after them.", "structure": {"cell": {"a": 6.186, "c": 11.712}, "sites": [["Mg", "2a", 0, 0, 0], ["Ga", "2b", 0, 0, 0.5], ["Al", "2c", 0, 0.5, 0.25], ["Te", "8g", 0.2284, 0.2477, 0.637]], "relaxed_in": "r²SCAN+rVV10", "starting_structure": "a calculated one, made by putting other elements into a structure from the Materials Project or the Crystallography Open Database and relaxing it with the learned potential PET-OMat"}, "values": {"lines_allowed_by_symmetry": 13, "strongest_line_cm-1": 100, "strongest_line_percent_of_area": 44, "strongest_line_efficiency_1e-9_per_cm_per_sr": 4400, "total_efficiency_1e-9_per_cm_per_sr": 10000, "lines": [{"frequency_cm-1": 60, "symmetry": "E", "area_percent_of_strongest": 54, "kinetic_energy_and_motion": "Te 87%"}, {"frequency_cm-1": 80, "symmetry": "B", "area_percent_of_strongest": 8, "kinetic_energy_and_motion": "Te 68%, Ga 20%"}, {"frequency_cm-1": 83, "symmetry": "E", "area_percent_of_strongest": 18, "kinetic_energy_and_motion": "Te 77%, Ga 15%"}, {"frequency_cm-1": 98, "symmetry": "B", "area_percent_of_strongest": 6, "kinetic_energy_and_motion": "Te 91%"}, {"frequency_cm-1": 100, "symmetry": "A", "area_percent_of_strongest": 100, "kinetic_energy_and_motion": "Te 100%"}, {"frequency_cm-1": 128, "symmetry": "A", "area_percent_of_strongest": 24, "kinetic_energy_and_motion": "Te 100%"}, {"frequency_cm-1": 144, "symmetry": "A", "area_percent_of_strongest": 10, "kinetic_energy_and_motion": "Te 100%"}, {"frequency_cm-1": 196, "symmetry": "E", "area_percent_of_strongest": 3, "kinetic_energy_and_motion": "Ga 67%, Te 33%; stretches Ga–Te"}, {"frequency_cm-1": 209, "symmetry": "B", "area_percent_of_strongest": 2, "kinetic_energy_and_motion": "Ga 62%, Te 36%; stretches Ga–Te"}, {"frequency_cm-1": 241, "symmetry": "E", "area_percent_of_strongest": 2, "kinetic_energy_and_motion": "Mg 87%"}, {"frequency_cm-1": 248, "symmetry": "B", "area_percent_of_strongest": "<1", "kinetic_energy_and_motion": "Mg 62%, Al 19%, Te 19%"}, {"frequency_cm-1": 282, "symmetry": "B", "area_percent_of_strongest": "<1", "kinetic_energy_and_motion": "Al 68%, Mg 21%; stretches Al–Te"}, {"frequency_cm-1": 317, "symmetry": "E", "area_percent_of_strongest": "<1", "kinetic_energy_and_motion": "Al 88%; stretches Al–Te"}], "optical_modes_by_where_symmetry_allows_them": {"Raman": "3A", "Raman and infrared": "5B + 5E"}, "mean_electronic_permittivity": 7.08}, "ground_state": {"method": "r²SCAN+rVV10", "program": "dft", "energy_above_hull_meV_per_atom": 0, "magnetic_order": "none"}, "notes_on_the_results": {"notes": ["In the vibration at 100 cm⁻¹, with the largest move of an atom taken as 0.1 Å, the first-order changes of length include +0.03 Å for Ga–Te (2.63 Å long), +0.04 Å for Al–Te (2.63 Å long) and +0.05 Å for Mg–Te (2.80 Å long).", "With a least direct gap of only 2.19 eV in r²SCAN+rVV10, the Raman strengths are rough, and in our test a gap of 1.2 eV gave ZnO the wrong strongest line. They grow fast as a gap narrows, so any error in the gap shows in them, and a laser of 2.33 eV that is near the real gap, or above it, gives other strengths, by resonance.", "Polar modes are given at their transverse frequencies, with only the Raman area that is scattered within about 15 cm⁻¹ of those. Their longitudinal and oblique waves scatter at other frequencies, up to 332 cm⁻¹, and are left out of the lines, the total and the shares.", "A separate calculation of its harmonic spectrum, by frozen waves, found no imaginary mode at its own wavevectors."]}, "run_times": {"this_property": ["r²SCAN+rVV10 finite-difference Γ-point phonons with their ground state (7 atoms, 75 k-points): 45 s on 16 vCPUs (AMD EPYC).", "r²SCAN DFPT permittivity and Born charges with their ground state (7 atoms, 75 k-points, further k-points of its own for the field's response): 19 s on 16 vCPUs (AMD EPYC).", "r²SCAN DFPT Raman tensors and χ⁽²⁾ with their ground state (7 atoms, 4×4×4 k-mesh, 7×7×7 k-mesh for the density and further k-points of its own for the field's response): 2.8 min on 16 vCPUs (AMD EPYC).", "Together these used 61 vCPU-minutes."]}}